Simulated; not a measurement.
{"formula": "RbNpPo2", "space_group": "R-3m", "property": "refractive index and optical absorption", "method": {"name": "r²SCAN+rVV10 by independent particles, moved to HSE06's gap, without excitons, local fields, phonons or spin–orbit coupling", "program": "dft", "known_error": "We have no test on magnets, and in our tests on 54 other crystals with direct gaps over 1.2 eV, it missed the refractive index measured below the gap by 3% on average."}, "notes": ["Spin–orbit coupling, which is left out, splits a partly filled f shell, and may change the gap and this spectrum markedly.", "The onsets share the error of HSE06's gap. We have no test on such magnets, and in our tests on four magnetic dioxides of actinides HSE06 missed the measured gap by 0.3 eV on average.", "The remaining notes are on the crystal's structure and ground state.", "Three compounds that might be among its lowest competing phases, Np₅Po₃ (structure by analogy, space group P6_3/mcm, with 16 atoms in its primitive cell), Np₃Po₄ (structure by analogy, space group I-43d, with 14 atoms in its primitive cell) and Np₂Po₃ (structure by analogy, space group I-42d, with 40 atoms in its primitive cell), went uncalculated, so the energy above the hull may be too low.", "Nearly all the compounds of Po from which the hull is built are copies of like elements' compounds, so a missing competing phase is likelier than usual.", "A partly filled 5f shell has several states in r²SCAN, and a calculation can end in one that is up to 0.1 eV per atom above the lowest, with another gap and another ranking of the magnetic orders.", "The ground state's moments on neptunium are the spins alone, without the orbital moments that spin–orbit coupling brings. The real moments on neptunium, and their order, may be quite different, or they may vanish.", "With moments on an open 5f shell, the gap in r²SCAN+rVV10 was typically one to two thirds of HSE06's in our tests, both without spin–orbit coupling, which may narrow them.", "r²SCAN+rVV10 can choose the wrong magnetic order, or give one to a crystal that really has none."], "caution": "Some of these results are doubtful; see the notes after them.", "structure": {"cell": {"a": 4.713, "c": 25.816}, "sites": [["Rb", "3a", 0, 0, 0], ["Np", "3b", 0, 0, 0.5], ["Po", "6c", 0, 0, 0.2364]], "relaxed_in": "r²SCAN+rVV10", "starting_structure": "a guess, made by putting other elements into another crystal's structure, with its cell estimated from like compounds, by learned potentials and a fit to DFT's volumes"}, "values": {"refractive_index_at_long_wavelengths": 2.67, "electronic_permittivity": 7.12, "refractive_index_at_589_nm": 3.07, "refractive_index_at_589_nm_by_polarisation": {"across c": 3.2, "along c": 2.84}, "birefringence_at_long_wavelengths": 0.383, "birefringence_at_589_nm": 0.594, "abbe_number": null, "onset_of_direct_absorption_at_1_per_μm_eV": 1.65, "onset_above_band_gap_eV": 0.02, "onset_of_direct_absorption_at_10_per_μm_eV": 1.99, "direct_absorption_at_589_nm_per_μm": 8.9, "efficiency_of_an_ideal_solar_cell_0.5_μm_thick_by_direct_absorption_percent": 29.4}, "ground_state": {"method": "r²SCAN+rVV10", "program": "dft", "energy_above_hull_meV_per_atom": 0, "magnetic_order": "antiferromagnetic"}, "notes_on_the_results": {"notes": ["Every transition is moved up by 0.50 eV, which makes the least direct gap 1.63 eV, as in HSE06. That is also its band gap.", "The transition across r²SCAN+rVV10's least direct gap is allowed: its Kane energy 2|p|²/m is 1.18 eV, as a mean over polarisations (1.8 across c and 0.00 along c).", "Some polarisation reaches 1 per μm at 1.63 eV, and at 2.16 eV all of them do, a spread of 0.53 eV. By axis, it is first reached at 1.64 eV across c and 2.12 eV along c.", "Up to 9 eV, the mean ε₂, smoothed by 0.1 eV, has peaks of 3.6 at 2.2 eV, 7.4 at 3.7 eV and 9.0 at 6.2 eV.", "Light of 589 nm lies above the direct gap, so the index there is the real part of a complex one, which we haven't tested and which can change fast with the wavelength. The mean index doesn't rise from 656 nm to 486, where it is 3.19 and 3.02, so it has no Abbe number.", "Sunlight (AM1.5G) offers 24.6 mA/cm² above the band gap of 1.63 eV, of which a film 500 nm thick on a mirror, with no reflection at its front, absorbs 24.0. With only the radiative loss of a perfect absorber with that gap, a film's efficiency would be 29.4%.", "In a magnet one shift for all transitions is crude, and those within an ion's own shell, which colour many such crystals, are missing. Its magnetic order, with its orbitals, has less symmetry than the given structure, and so adds to any difference between polarisations. Domains, or warmth, would average that part out. With Np and Po, spin–orbit coupling could lower the edge by anything from almost nothing to about 1.2 eV, and no value from this spectrum is corrected for that. If p, d or f levels of Np and Po form a band edge, spin–orbit coupling mixes them, which can shrink the spread between polarisations. r²SCAN+rVV10 misplaces the f levels of Np, so the transitions from or to them are unreliable.", "The order of its spins splits polarisations that the given structure makes alike, so the spread of the onsets is unsure, and the birefringence may owe something to that order.", "The remaining notes are on the crystal's structure and ground state.", "In its magnetic order, a distortion strains the crystal by up to 0.3%, which is averaged out in the structure that is given."]}, "run_times": {"this_property": ["HSE06 single point with band energies, 2 runs (8 atoms, 30 k-points, bands at 8 k-points, spin-polarised): 14 to 26 min each on 16 vCPUs (Intel Xeon).", "PBEsol+U single point, with its SCF unconverged (8 atoms, 12 k-points, spin-polarised): 40 s on 4 vCPUs (Intel Xeon).", "PBEsol+U single point, 2 runs (8 atoms, 12 k-points, spin-polarised): 8 s to 2.1 min each on 4 vCPUs (Intel Xeon).", "PBEsol+U search for the lowest filling of the orbitals (8 atoms, 12 k-points, spin-polarised, light settings): 2.1 min on 4 vCPUs (Intel Xeon).", "r²SCAN+rVV10 single point with independent-particle optics, 2 runs (8 atoms, 120 k-points, spin-polarised): 63 s (1 k-point for the optics, 39 empty bands) and 16 min (80 empty bands, k·p interpolation between the k-points) on 16 vCPUs (Intel Xeon).", "Together these used 16 vCPU-hours."]}}